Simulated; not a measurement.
{"formula": "TlCaPO4", "space_group": "P2_1/m", "property": "Bader charges", "method": {"name": "r²SCAN+rVV10, with Bader's analysis of the density", "program": "our DFT code", "known_error": "In our tests on over 100 crystals, our DFT code's and VASP's mean charges of an element differed by 0.01 e in the median, and by about 0.3 e at most, in perchlorates, where our DFT code's match a calculation with all the electrons."}, "notes": ["A Bader charge is not an oxidation state: in a salt it's usually smaller, and in an alloy it also counts how the atoms share the space.", "Our own script averages the atoms' charges, and gives any maximum of the density on a bond between two like atoms of a non-metal or metalloid to those atoms.", "The values leave out spin–orbit coupling.", "The remaining notes are on the crystal's structure and ground state.", "The gap in r²SCAN+rVV10 is typically 20 to 30% too narrow, by our tests.", "With spin–orbit coupling a gap in r²SCAN+rVV10 is usually too narrow, so it needn't be nearer the real one than the gap without."], "structure": {"cell": {"a": 5.709, "b": 5.443, "c": 7.394, "beta": 106.75}, "sites": [["Tl", "2e", 0.2164, 0.25, 0.4167], ["Ca", "2e", 0.2664, 0.25, 0.9361], ["P", "2e", 0.7332, 0.25, 0.8431], ["O", "2e", 0.8882, 0.25, 0.7038], ["O", "2e", 0.9072, 0.25, 0.0469], ["O", "4f", 0.4367, 0.5229, 0.1844]], "relaxed_in": "r²SCAN+rVV10", "starting_structure": "a calculated one from the Alexandria database"}, "values": {"mean_charges_e": {"Tl": 0.82, "Ca": 1.63, "P": 3.84, "O": -1.57}, "mean_basin_volumes_Å3": {"Tl": 30.5, "Ca": 12.0, "P": 2.8, "O": 16.0}}, "ground_state": {"method": "r²SCAN+rVV10", "program": "our DFT code", "energy_above_hull_meV_per_atom": 55, "magnetic_order": "none"}, "run_times": {"this_property": ["Our DFT code, r²SCAN+rVV10 single point with Bader charges (14 atoms, 180 k-points): 16 s on 16 vCPUs (Intel Xeon)."]}}